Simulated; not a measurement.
{"formula": "ZrTi2Ni2Pd2As4", "space_group": "Pm", "property": "electric field gradients and quadrupole couplings", "method": {"name": "r²SCAN", "program": "our DFT code", "known_error": "In our tests on 74 crystals, 83 quadrupole couplings of various elements lay typically 10% from the measured ones, and within 25% four times in five, though small ones can be far off."}, "notes": ["The gradients are for atoms at rest. Vzz is the tensor's principal value of largest size. A coupling is the size of eQVzz/h, for the isotope's tabulated quadrupole moment Q (Stone, IAEA, INDC(NDS)-0833, 2021). A site's number counts its element's sites in the structure's order."], "caution": "Some of these results are doubtful; see the notes after them.", "values": {"sites": {"Zr": {"Vzz_1e21_V_per_m2": -3.86, "asymmetry": 0.01, "isotope": "91Zr", "quadrupole_coupling_size_MHz": 16.4, "highest_NQR_line_MHz": 4.93}, "Ti1": {"Vzz_1e21_V_per_m2": -1.73, "asymmetry": 0.27, "isotope": "49Ti", "quadrupole_coupling_size_MHz": 10.3, "highest_NQR_line_MHz": 2.2}, "Ti2": {"Vzz_1e21_V_per_m2": -2.72, "asymmetry": 0.86, "isotope": "49Ti", "quadrupole_coupling_size_MHz": 16.3, "highest_NQR_line_MHz": 3.21}, "Ni1": {"Vzz_1e21_V_per_m2": -1.98, "asymmetry": 0.89, "isotope": "61Ni", "quadrupole_coupling_size_MHz": 7.77, "highest_NQR_line_MHz": 4.37}, "Ni2": {"Vzz_1e21_V_per_m2": -0.94, "asymmetry": 0.14, "isotope": "61Ni", "quadrupole_coupling_size_MHz": 3.69, "highest_NQR_line_MHz": 1.85}, "Pd1": {"Vzz_1e21_V_per_m2": null}, "Pd2": {"Vzz_1e21_V_per_m2": null}, "As1": {"Vzz_1e21_V_per_m2": 2.7, "asymmetry": 0.58, "Vzz_axis": "along a", "isotope": "75As", "quadrupole_coupling_size_MHz": 20.3, "highest_NQR_line_MHz": 10.7}, "As2": {"Vzz_1e21_V_per_m2": -15.3, "asymmetry": 0.33, "Vzz_axis": "at 48° to its shortest bond (to Ni)", "isotope": "75As", "quadrupole_coupling_size_MHz": 115, "highest_NQR_line_MHz": 58.5}, "As3": {"Vzz_1e21_V_per_m2": 11.2, "asymmetry": 0.23, "Vzz_axis": "towards a neighbouring Pd", "isotope": "75As", "quadrupole_coupling_size_MHz": 84.4, "highest_NQR_line_MHz": 42.5}, "As4": {"Vzz_1e21_V_per_m2": 4.56, "asymmetry": 0.37, "Vzz_axis": "at 56° to its shortest bond (to Ni)", "isotope": "75As", "quadrupole_coupling_size_MHz": 34.3, "highest_NQR_line_MHz": 17.5}}}, "structure": {"cell": {"a": 6.439, "b": 3.801, "c": 7.254, "beta": 90.36}, "sites": [["Zr", "1a", 0, 0, 0], ["Ti", "1a", 0.4931, 0, 0.8487], ["Ti", "1b", 0.5549, 0.5, 0.4789], ["Ni", "1a", 0.4107, 0, 0.2279], ["Ni", "1a", 0.8869, 0, 0.6231], ["Pd", "1b", 0.1792, 0.5, 0.7289], ["Pd", "1b", 0.6702, 0.5, 0.1083], ["As", "1a", 0.279, 0, 0.5283], ["As", "1a", 0.794, 0, 0.3172], ["As", "1b", 0.2819, 0.5, 0.073], ["As", "1b", 0.7731, 0.5, 0.7786]], "relaxed_in": "r²SCAN", "starting_structure": "a calculated one from the Open Quantum Materials Database"}, "ground_state": {"method": "r²SCAN", "program": "our DFT code", "energy_above_hull_meV_per_atom": 42, "magnetic_order": "none"}, "notes_on_the_results": {"notes": ["In 10²¹ V/m², Vzz comes out as +1.43 (asymmetry 0.10) at Pd1 and +2.48 (asymmetry 0.01) at Pd2. That isn't given as a value, since it's what is left of large parts that cancel, on which our codes have disagreed.", "By Löwdin's projections, As2's p orbital along the axis of Vzz holds 1.38 electrons, and the two across it 1.24 each on average; As3's p orbital along the axis of Vzz holds 1.23 electrons, and the two across it 1.33 each on average; As4's p orbital along the axis of Vzz holds 1.30 electrons, and the two across it 1.33 each on average. These counts move charge from anions to cations, so they compare only between sites with like neighbours, and to about 0.03 electron. In our tests an imbalance of under 0.2 electron followed the gradient poorly.", "The gradient at Ni1 and Ni2 is less sure than the known error says. In our repeats of gradients over 0.3 × 10²¹ V/m² that passed our other checks, our DFT code's and VASP's sizes differed by over a quarter at 17 of 48 sites of Ni and 12 of 44 of Ir, against 4% of all others.", "At Zr, Ti1, Ti2, Ni1 and Ni2, a coarser mesh of k-points may change the gradient by up to a quarter, or by 0.04 × 10²¹ V/m² where it is small.", "Where the asymmetry is near 1, Vzz's sign and axis say little."]}, "run_times": {"this_property": ["Our DFT code, r²SCAN single point with electric field gradients, 2 runs (11 atoms): 33 s (500 k-points) and 75 s (1,008 k-points) on 16 vCPUs (Intel Xeon).", "Our DFT code, r²SCAN single point (11 atoms, 500 k-points): 62 s on 16 vCPUs (Intel Xeon).", "Together these used 45 vCPU-minutes."]}}